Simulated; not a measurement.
{"material": "amorphous Sb₃₄Te₆₆", "family": "selector and phase-change alloys", "design": {"base": "Te", "second": "Sb", "second_percent": 34, "third": null, "third_percent": 0, "fourth": null, "fourth_percent": 0}, "nominal_atomic_percent": {"Sb": 34.0, "Te": 66.0}, "method": "A learned potential (a NEP) cooled 6 melts of about 100 atoms (starting temperature 1200 K) at 0.7 to 6.3 K/ps, under 0.3 GPa, and another, PET-MAD, annealed them. r²SCAN+rVV10 then relaxed each glass's atoms and volume at 0 K. The melts were cooled under a load, which was chosen to bring six trial glasses near their measured densities. So fast a quench leaves more disorder than a real glass has, and the composition may really crystallise or unmix. VASP then calculated the cells in r²SCAN+rVV10 at one k-point, without spin. A cell counts as relaxed if no force is over 0.15 eV/Å. A learned potential proposes how the ions follow a strain or a field, and directions in which it slides are pinned. That can leave one cell's modulus a fifth too high. The moduli are Voigt's averages, an upper bound. Neighbours are counted within 0.4 Å of the sum of their covalent radii but not across four-membered rings, and their means are over the atoms. The mean bond length averages each kind of bond's median. The formation energy is from the elements' crystals and molecules, whose runs had their own cutoff and k-meshes, with no correction. The electrons' responses are plain r²SCAN's. The spectrum is of independent electrons on a finer mesh, with the empty bands raised by HSE06's shift. Tauc's line is fitted where α is 100,000 to 400,000 per cm. The index is at 1550 nm, from that spectrum alone. The index leaves out the defects' absorption, below the Tauc gap or under 0.25 eV in r²SCAN. A nearly gapless cell's index can be a fifth from the others'.", "check_against_measurements": {"summary": "Against measurements on chalcogenide films and glasses, this method's mean error, and its root-mean-square error in a change, were: density 3% low and 4% (32 cases, and 1 with no value); Young's modulus 14% low and 20% (32 cases); index 7% high and 11% (18 cases); dielectric constant κ 4% high and 24% (8 cases, and 2 with no value); Tauc gap 22% low and 29% (27 cases). Over amorphous materials of all sorts, they were 1% high and 2% for 50 bond lengths, and 1% high and 13% for 53 coordination numbers. Between like materials the Tauc gap did no better than predicting no change. There were too few cases to judge dielectric constant κ. No formation energy or thermal conductivity was compared.", "properties": {"density": {"bar": "met", "least_change_taken_as_resolved": "10%"}, "Young's modulus": {"bar": "missed, with an error in a change of 20%, against a bar of 13% and 44% for predicting no change", "least_change_taken_as_resolved": "22%"}, "refractive index": {"bar": "missed, with an error in a change of 11%, against a bar of 3.5% and 22% for predicting no change", "least_change_taken_as_resolved": "13%"}, "mean bond length": {"bar": "missed, with an error in a change of 2.7% among films, against a bar of 2% and 22% for predicting no change", "least_change_taken_as_resolved": "4%"}, "mean coordination number": {"bar": "missed, with an error in a change of 13% (15% among films), against a bar of 10% and 69% for predicting no change", "least_change_taken_as_resolved": "17%"}}, "failed": {"Tauc gap, between like materials": "an error in a change of 29%, against a bar of 9% and 24% for predicting no change"}}, "remarks": ["Tauc's line is fitted to the cells' mean r²SCAN spectrum of independent electrons, raised by that much, where α is 100,000 to 400,000 cm⁻¹."], "density_g_per_cm3": {"mean": 5.916, "standard_error": 0.037, "cells": 6}, "youngs_modulus_gpa": {"mean": 22.355, "standard_error": 1.156, "cells": 6}, "refractive_index": {"mean": 5.116, "standard_error": 0.154, "cells": 4}, "tauc_gap_ev": {"mean": 0.7, "standard_error": 0.051, "cells": 4}, "mean_coordination": {"mean": 2.583, "standard_error": 0.027, "cells": 6}, "mean_bond_length_angstrom": {"mean": 2.9, "standard_error": 0.007, "cells": 6}, "formation_energy_ev_per_atom": {"mean": 0.009, "standard_error": 0.002, "cells": 6}, "reuss_lower_bound_on_youngs_modulus_gpa": 18.875, "neighbours": {"Sb": {"Sb": {"number": 0.078, "median_distance_angstrom": 2.934}, "Te": {"number": 3.245, "median_distance_angstrom": 2.912}}, "Te": {"Sb": {"number": 1.672, "median_distance_angstrom": 2.912}, "Te": {"number": 0.53, "median_distance_angstrom": 2.827}}}, "spectrum": {"note": "Near and below the gap it includes the defect states that so fast a quench leaves.", "photon_energy_ev": [0.2, 0.7, 1.2, 1.7, 2.2, 2.7, 3.2, 3.7], "epsilon_2": [0.0, 1.03, 11.088, 21.338, 26.311, 23.824, 18.801, 14.123]}, "notes_on_the_results": {"remarks": ["4 of the 6 melts showed Bragg peaks at first, and ended amorphous only when cooled again, faster.", "Cell 1 gave no response to a field. The electrons didn't reach self-consistency.", "Cell 2 gave no response to a field. Its Born charges missed their sum rule by over 0.1 e an atom, as a stalled run's can, and it is left out.", "Cell 3 gave no response to a field. The electrons didn't reach self-consistency.", "Cell 4 gave no response to a field. The electrons didn't reach self-consistency.", "HSE06's highest filled and lowest empty levels at Γ, which may be a defect's, lie 1.01, 0.90, 0.77, 0.63 eV apart in the cells. It puts the six levels on each side of the gap 0.27 eV further apart, on average, than r²SCAN does.", "The cells' own indices are 4.706, 5.027, 5.336, 5.373, and those cells' mean density is 5.864 g/cm³.", "These cells' mean spectrum absorbs at the index's wavelength (α is about 20,000 cm⁻¹), so that figure is the real part."]}, "run_times": ["melt and quench on a learned NEP in LAMMPS, and an anneal on PET-MAD-S 1.6, 6 runs (100 atoms): 975 to 1,348 s each on 4 vCPUs (AMD EPYC).", "r²SCAN+rVV10 relaxation in VASP, 6 runs (100 atoms): 691 to 2,427 s each on 16 vCPUs (AMD EPYC, Intel Xeon).", "r²SCAN response to a field in VASP, with no result, 3 runs: 6,711 to 9,526 s each on 16 vCPUs (AMD EPYC, Intel Xeon).", "r²SCAN+rVV10 elastic constants in VASP, 6 runs (100 atoms): 945 to 2,268 s each on 16 vCPUs (AMD EPYC, Intel Xeon).", "HSE06 levels in VASP, 4 runs (100 atoms): 218 to 296 s each on 16 vCPUs (AMD EPYC).", "r²SCAN optical spectrum in VASP, 4 runs (100 atoms): 473 to 1,050 s each on 16 vCPUs (AMD EPYC, Intel Xeon).", "r²SCAN response to a field in VASP (100 atoms): 4,289 s on 16 vCPUs (Intel Xeon)."]}